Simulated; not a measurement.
{"material": "HfGe₂ on AlN(10-10)", "family": "contacts to nitride semiconductors", "design": {"semiconductor": "AlN", "face": "(10-10)", "contact": "HfGe2"}, "name": "HfGe₂ on AlN(10-10)", "semiconductor": "AlN", "semiconductor_face": "(10-10)", "contact": "HfGe2", "contact_structure": "C49", "contact_space_group": "Cmcm", "spin": "none, so any magnetic order is left out", "terminating_element": null, "segregated_element": null, "method": "Periodic cells of alternating semiconductor and contact, each with two interfaces and its own orientation of the contact, which takes the strain. The learned potential PET-MAD chose each cell's endings and arrangement. Our DFT code then relaxed all but the semiconductor's middle in r²SCAN (PAW, 480 eV). A barrier joins r²SCAN's Fermi level to the bulk's HSE06 band edges through the electrostatic potential in that middle, with spin–orbit coupling in the valence edge. It and the interface energy are means of the cell's two interfaces. The interface energy is against the bulk semiconductor and the strained contact, whose strain energy is the learned potential's, at the chemical potentials given, and against the pure element for any added atoms. A relaxation has settled once its forces are under 0.12 eV/Å and the next step promises under 0.03 eV, or once they are under 0.35 eV/Å and two steps have gained under 0.03 eV.", "check_against_measurements": {"summary": "This method failed its comparison with measurements on such contacts. Against published electron barriers of 13 contacts on GaN and AlN, it was 1.16 eV off (root mean square), though studies of n-type and p-type layers differ by more than that among themselves. Within one study, the difference between two contacts was 1.00 eV off, which is worse than the 0.42 eV of predicting none. AlGaN₂, BN, most compounds and interface energies are unchecked. That comparison came before the search was made to favour stoichiometric faces, and a rerun of most of its cases was still worse than predicting none. The calculated gaps of GaN and AlN are 3.15 and 5.61 eV, against a measured 3.43 (Liu et al., MRS Proceedings) and 6.02 (Physical Review B 82, 075208, 2010). So these values are this method's, and aren't known to be a real contact's.", "properties": {}}, "notes": ["with one cell, the barrier is that of the arrangement found, and another search could give a different one", "every interface is clean and at 0 K; the search lets the outer 3 to 4 Å of each crystal mix, which for a reactive metal can take up most or all of the contact, as that may be only 11 Å thick", "the search is short and can miss the lowest arrangement, and the barriers have no image lowering or band bending", "the k-mesh is shifted to leave out the zone's centre, so states at a band's very edge aren't sampled; a negative barrier means that the Fermi level lies in the band, and its size is rough", "VASP supplied the band edges' small steps from the k-mesh to the true extrema, and the spin–orbit shift"], "electron_barrier_eV": 2.45, "hole_barrier_eV": 3.16, "hse06_band_gap_eV": 5.61, "interface_energy_J_per_m2": 1.7, "values_are": "means over the cells", "cells_without_a_result": 0, "barrier_standard_error_eV": 0.27, "barrier_standard_error_is": "from the 0.27 eV by which such a contact's cells usually scatter", "chemical_potentials_against_the_elements_eV": {"Al": -1.63, "N": -1.63, "Hf": -0.72, "Ge": -0.36}, "cells": [{"contact_face": "(001)", "contact_strains_percent": [6.0, 2.3], "area_angstrom2": 61.8, "formula": "Al71Ge33Hf20N73", "electron_barrier_eV": 2.45, "hole_barrier_eV": 3.16, "interface_energy_J_per_m2": 1.7, "k_mesh": [4, 4, 1], "largest_force_eV_per_angstrom": 0.035, "relaxation_settled": true, "thickest_mixed_layer_angstrom": 1.1, "contact_atoms": 53, "contact_atoms_over_3.6_angstrom_from_the_semiconductors": 36, "structure_from_the_learned_potential": {"lattice_angstrom": [[6.212, 4.974, 0.0], [-6.212, 4.974, 0.0], [-3.589, -0.417, 41.039]], "species": ["Hf", "Hf", "Ge", "Ge", "Ge", "Ge", "Hf", "Ge", "Ge", "Hf", "Ge", "Hf", "Hf", "Ge", "N", "Al", "Al", "N", "N", "Al", "Al", "N", "N", "N", "N", "Al", "Al", "Al", "Al", "N", "N", "Al", "N", "Al", "N", "Al", "N", "Al", "N", "N", "N", "N", "Al", "Al", "Al", "Al", "Al", "N", "Al", "N", "Al", "N", "Al", "N", "Al", "N", "Al", "N", "Al", "N", "Al", "N", "Al", "N", "Al", "N", "Al", "N", "Al", "N", "Al", "N", "Al", "N", "Al", "N", "Al", "N", "Al", "N", "Al", "N", "Al", "N", "Al", "N", "Al", "N", "Al", "N", "Al", "N", "Al", "N", "Al", "N", "Al", "N", "Al", "N", "Al", "N", "Al", "N", "Al", "N", "Al", "N", "Al", "N", "Al", "N", "Al", "N", "Al", "N", "Al", "N", "Al", "N", "Al", "N", "Al", "N", "Al", "N", "Al", "Al", "Al", "N", "Al", "N", "N", "N", "N", "Al", "Al", "N", "Al", "N", "Al", "N", "Al", "N", "N", "Al", "Al", "N", "N", "Al", "N", "Al", "Al", "N", "N", "Al", "N", "Hf", "N", "Hf", "Ge", "Ge", "Ge", "Hf", "Ge", "Ge", "Hf", "Ge", "Ge", "Hf", "Hf", "Ge", "Ge", "Ge", "Ge", "Hf", "Hf", "Ge", "Ge", "Ge", "Ge", "Hf", "Hf", "Ge", "Ge", "Ge", "Ge", "Hf", "Hf", "Ge", "Ge", "Ge", "Ge", "Hf", "Hf", "Ge", "Ge"], "cartesian_positions_angstrom": [[-1.328, 8.189, -15.993], [1.892, 5.523, -15.961], [2.089, 2.54, -15.908], [-1.306, 1.443, -15.732], [-0.986, 5.057, -15.7], [1.572, 8.374, -15.628], [-5.2, 5.58, -14.288], [-2.403, 5.708, -13.675], [4.583, 5.024, -13.655], [-2.774, 2.959, -13.568], [1.284, 5.343, -13.346], [2.739, 3.128, -13.305], [-0.066, 7.624, -13.254], [-0.06, 2.837, -13.006], [-3.08, 3.052, -11.36], [0.006, 9.943, -11.279], [-3.095, 4.954, -11.246], [-0.016, 8.025, -11.219], [3.06, 3.122, -11.189], [3.077, 5.019, -11.171], [0.032, 5.023, -11.118], [0.0, 3.145, -11.076], [-4.652, 5.549, -10.364], [4.677, 5.57, -10.358], [-1.575, 5.582, -10.333], [1.581, 7.485, -10.343], [-1.57, 2.492, -10.319], [-1.593, 7.476, -10.317], [1.552, 2.481, -10.272], [1.574, 5.61, -10.234], [1.563, 8.065, -8.557], [4.664, 4.977, -8.515], [-1.571, 3.078, -8.539], [-4.659, 4.978, -8.512], [-1.557, 8.054, -8.541], [-1.562, 4.976, -8.502], [1.553, 3.073, -8.504], [1.561, 4.974, -8.46], [-0.0, 0.597, -7.64], [-3.11, 5.573, -7.632], [-0.008, 5.57, -7.624], [3.121, 5.57, -7.617], [0.004, 7.471, -7.632], [-0.011, 2.494, -7.615], [3.101, 7.468, -7.616], [-3.102, 7.468, -7.606], [-0.003, 4.986, -5.814], [-0.003, 3.087, -5.838], [-3.107, 4.986, -5.818], [-3.108, 3.089, -5.838], [3.111, 4.985, -5.811], [3.108, 3.088, -5.832], [0.0, 0.012, -5.823], [0.001, 8.06, -5.847], [-1.553, 2.501, -4.931], [4.659, 5.576, -4.931], [1.553, 7.475, -4.931], [1.553, 5.576, -4.931], [1.553, 2.501, -4.931], [-4.659, 5.576, -4.931], [-1.553, 7.475, -4.931], [-1.553, 5.576, -4.931], [1.553, 4.988, -3.138], [1.553, 3.089, -3.138], [-1.553, 4.988, -3.138], [-1.553, 3.089, -3.138], [4.659, 4.988, -3.138], [-1.553, 8.062, -3.138], [-4.659, 4.988, -3.138], [1.553, 8.062, -3.138], [0.0, 2.501, -2.242], [0.0, 0.602, -2.242], [-3.106, 2.501, -2.242], [3.106, 5.576, -2.242], [3.106, 2.501, -2.242], [-3.106, 5.576, -2.242], [0.0, 7.475, -2.242], [0.0, 5.576, -2.242], [3.106, 4.988, -0.448], [3.106, 3.089, -0.448], [0.0, 4.988, -0.448], [0.0, 3.089, -0.448], [0.0, 0.014, -0.448], [0.0, 8.062, -0.448], [-3.106, 4.988, -0.448], [-3.106, 3.089, -0.448], [1.553, 2.501, 0.448], [-4.659, 5.576, 0.448], [-1.553, 2.501, 0.448], [4.659, 5.576, 0.448], [-1.553, 7.475, 0.448], [-1.553, 5.576, 0.448], [1.553, 7.475, 0.448], [1.553, 5.576, 0.448], [4.659, 4.988, 2.242], [-1.553, 8.062, 2.242], [1.553, 4.988, 2.242], [1.553, 3.089, 2.242], [-4.659, 4.988, 2.242], [1.553, 8.062, 2.242], [-1.553, 4.988, 2.242], [-1.553, 3.089, 2.242], [3.106, 2.501, 3.138], [-3.106, 5.576, 3.138], [0.0, 2.501, 3.138], [0.0, 0.602, 3.138], [0.0, 7.475, 3.138], [0.0, 5.576, 3.138], [-3.106, 2.501, 3.138], [3.106, 5.576, 3.138], [0.0, 0.014, 4.931], [0.0, 8.062, 4.931], [3.106, 4.988, 4.931], [3.106, 3.089, 4.931], [-3.106, 4.988, 4.931], [-3.106, 3.089, 4.931], [0.0, 4.988, 4.931], [0.0, 3.089, 4.931], [-1.546, 7.467, 5.804], [-1.552, 5.569, 5.853], [1.546, 2.496, 5.815], [-4.658, 5.57, 5.858], [1.551, 7.48, 5.825], [1.54, 5.581, 5.829], [-1.55, 2.507, 5.821], [4.669, 5.585, 5.818], [4.688, 4.991, 7.581], [1.523, 4.988, 7.598], [-1.544, 4.978, 7.646], [-1.536, 8.059, 7.598], [-4.661, 4.982, 7.653], [1.54, 3.082, 7.622], [-1.541, 3.091, 7.639], [1.54, 8.062, 7.647], [3.112, 5.618, 8.395], [-3.092, 7.417, 8.422], [3.113, 7.51, 8.506], [-3.093, 5.533, 8.583], [-0.005, 2.51, 8.539], [-0.005, 0.61, 8.578], [-0.015, 7.457, 8.518], [-0.009, 5.553, 8.608], [3.098, 4.956, 10.065], [3.102, 3.074, 10.152], [-3.076, 3.107, 10.382], [-3.057, 5.004, 10.427], [-0.005, 9.987, 10.378], [-0.04, 3.076, 10.416], [0.01, 8.085, 10.331], [0.001, 4.992, 10.453], [1.675, 5.584, 11.116], [1.594, 2.543, 11.141], [1.557, 7.44, 11.144], [4.531, 5.446, 11.2], [-4.646, 5.628, 11.262], [-1.575, 2.395, 11.271], [-1.526, 5.579, 11.478], [-1.618, 7.621, 11.562], [2.317, 3.26, 12.691], [2.963, 5.193, 12.815], [-4.362, 5.378, 13.261], [0.977, 8.125, 13.582], [-1.507, 2.297, 14.013], [-1.614, 5.195, 14.094], [-1.507, 8.292, 14.236], [1.054, 5.745, 14.544], [1.385, 2.853, 14.46], [-0.026, 4.255, 16.299], [-2.784, 6.893, 16.035], [3.435, 5.281, 16.092], [0.285, 7.759, 16.267], [-3.067, 3.34, 15.875], [0.041, 0.833, 15.924], [1.332, 5.854, 17.916], [-1.792, 8.413, 17.935], [-1.797, 5.171, 18.024], [1.394, 2.607, 17.981], [-1.515, 2.104, 17.808], [-4.614, 4.634, 17.866], [0.3, 4.497, 19.795], [-2.814, 6.992, 19.803], [3.362, 5.29, 19.763], [0.24, 7.784, 19.764], [-3.082, 3.311, 19.726], [0.022, 0.821, 19.713], [1.396, 6.047, 21.577], [-1.753, 8.444, 21.627], [-1.76, 5.074, 21.57], [1.321, 2.606, 21.548], [-1.522, 2.092, 21.572], [-4.645, 4.589, 21.557], [0.329, 4.568, 23.339], [-2.939, 6.842, 23.338], [3.366, 5.277, 23.42], [0.246, 7.808, 23.442], [-3.074, 3.275, 23.429], [0.052, 0.794, 23.508]]}, "structure_relaxed_in_r2scan": {"lattice_angstrom": [[6.212, 4.974, 0.0], [-6.212, 4.974, 0.0], [-3.532, -0.288, 41.144]], "species": ["Hf", "Hf", "Ge", "Ge", "Ge", "Ge", "Hf", "Ge", "Ge", "Hf", "Ge", "Hf", "Hf", "Ge", "N", "Al", "Al", "N", "N", "Al", "Al", "N", "N", "N", "N", "Al", "Al", "Al", "Al", "N", "N", "Al", "N", "Al", "N", "Al", "N", "Al", "N", "N", "N", "N", "Al", "Al", "Al", "Al", "Al", "N", "Al", "N", "Al", "N", "Al", "N", "Al", "N", "Al", "N", "Al", "N", "Al", "N", "Al", "N", "Al", "N", "Al", "N", "Al", "N", "Al", "N", "Al", "N", "Al", "N", "Al", "N", "Al", "N", "Al", "N", "Al", "N", "Al", "N", "Al", "N", "Al", "N", "Al", "N", "Al", "N", "Al", "N", "Al", "N", "Al", "N", "Al", "N", "Al", "N", "Al", "N", "Al", "N", "Al", "N", "Al", "N", "Al", "N", "Al", "N", "Al", "N", "Al", "N", "Al", "N", "Al", "N", "Al", "N", "Al", "Al", "Al", "N", "Al", "N", "N", "N", "N", "Al", "Al", "N", "Al", "N", "Al", "N", "Al", "N", "N", "Al", "Al", "N", "N", "Al", "N", "Al", "Al", "N", "N", "Al", "N", "Hf", "N", "Hf", "Ge", "Ge", "Ge", "Hf", "Ge", "Ge", "Hf", "Ge", "Ge", "Hf", "Hf", "Ge", "Ge", "Ge", "Ge", "Hf", "Hf", "Ge", "Ge", "Ge", "Ge", "Hf", "Hf", "Ge", "Ge", "Ge", "Ge", "Hf", "Hf", "Ge", "Ge", "Ge", "Ge", "Hf", "Hf", "Ge", "Ge"], "cartesian_positions_angstrom": [[-1.28, 8.056, -16.085], [1.866, 5.433, -15.977], [2.064, 2.475, -15.916], [-1.338, 1.327, -15.799], [-1.006, 5.021, -15.753], [1.584, 8.344, -15.693], [-5.238, 5.536, -14.265], [-2.38, 5.608, -13.656], [4.537, 4.858, -13.846], [-2.886, 2.888, -13.475], [1.437, 5.403, -13.308], [2.726, 3.046, -13.301], [0.014, 7.601, -13.26], [-0.089, 2.652, -12.921], [-3.081, 3.069, -11.302], [0.045, 9.988, -11.362], [-3.09, 4.975, -11.245], [-0.018, 8.055, -11.23], [3.06, 3.125, -11.182], [3.06, 5.018, -11.182], [0.031, 5.048, -11.155], [-0.001, 3.177, -11.038], [-4.643, 5.565, -10.338], [4.679, 5.578, -10.381], [-1.566, 5.598, -10.311], [1.569, 7.496, -10.349], [-1.571, 2.499, -10.316], [-1.586, 7.489, -10.342], [1.556, 2.49, -10.278], [1.564, 5.623, -10.216], [1.558, 8.074, -8.54], [4.668, 4.988, -8.553], [-1.57, 3.086, -8.52], [-4.658, 4.989, -8.53], [-1.554, 8.066, -8.538], [-1.557, 4.987, -8.516], [1.556, 3.083, -8.489], [1.557, 4.984, -8.473], [-0.001, 0.603, -7.638], [-3.107, 5.577, -7.623], [-0.008, 5.576, -7.611], [3.124, 5.574, -7.618], [0.002, 7.478, -7.64], [-0.009, 2.5, -7.621], [3.098, 7.473, -7.622], [-3.097, 7.475, -7.616], [-0.003, 4.988, -5.822], [-0.003, 3.088, -5.827], [-3.107, 4.988, -5.829], [-3.108, 3.089, -5.829], [3.112, 4.987, -5.826], [3.109, 3.089, -5.824], [-0.001, 0.015, -5.837], [0.001, 8.063, -5.838], [-1.553, 2.501, -4.931], [4.659, 5.576, -4.931], [1.553, 7.475, -4.931], [1.553, 5.576, -4.931], [1.553, 2.501, -4.931], [-4.659, 5.576, -4.931], [-1.553, 7.475, -4.931], [-1.553, 5.576, -4.931], [1.553, 4.988, -3.138], [1.553, 3.089, -3.138], [-1.553, 4.988, -3.138], [-1.553, 3.089, -3.138], [4.659, 4.988, -3.138], [-1.553, 8.062, -3.138], [-4.659, 4.988, -3.138], [1.553, 8.062, -3.138], [0.0, 2.501, -2.242], [0.0, 0.602, -2.242], [-3.106, 2.501, -2.242], [3.106, 5.576, -2.242], [3.106, 2.501, -2.242], [-3.106, 5.576, -2.242], [0.0, 7.475, -2.242], [0.0, 5.576, -2.242], [3.106, 4.988, -0.448], [3.106, 3.089, -0.448], [0.0, 4.988, -0.448], [0.0, 3.089, -0.448], [0.0, 0.014, -0.448], [0.0, 8.062, -0.448], [-3.106, 4.988, -0.448], [-3.106, 3.089, -0.448], [1.553, 2.501, 0.448], [-4.659, 5.576, 0.448], [-1.553, 2.501, 0.448], [4.659, 5.576, 0.448], [-1.553, 7.475, 0.448], [-1.553, 5.576, 0.448], [1.553, 7.475, 0.448], [1.553, 5.576, 0.448], [4.659, 4.988, 2.242], [-1.553, 8.062, 2.242], [1.553, 4.988, 2.242], [1.553, 3.089, 2.242], [-4.659, 4.988, 2.242], [1.553, 8.062, 2.242], [-1.553, 4.988, 2.242], [-1.553, 3.089, 2.242], [3.106, 2.501, 3.138], [-3.106, 5.576, 3.138], [0.0, 2.501, 3.138], [0.0, 0.602, 3.138], [0.0, 7.475, 3.138], [0.0, 5.576, 3.138], [-3.106, 2.501, 3.138], [3.106, 5.576, 3.138], [0.0, 0.014, 4.931], [0.0, 8.062, 4.931], [3.106, 4.988, 4.931], [3.106, 3.089, 4.931], [-3.106, 4.988, 4.931], [-3.106, 3.089, 4.931], [0.0, 4.988, 4.931], [0.0, 3.089, 4.931], [-1.547, 7.468, 5.814], [-1.552, 5.569, 5.842], [1.544, 2.496, 5.826], [-4.659, 5.569, 5.847], [1.552, 7.48, 5.837], [1.543, 5.58, 5.82], [-1.551, 2.506, 5.835], [4.669, 5.583, 5.813], [4.686, 4.992, 7.594], [1.524, 4.992, 7.606], [-1.545, 4.981, 7.65], [-1.542, 8.061, 7.592], [-4.665, 4.986, 7.658], [1.534, 3.085, 7.617], [-1.546, 3.092, 7.638], [1.54, 8.063, 7.641], [3.112, 5.621, 8.393], [-3.096, 7.426, 8.442], [3.107, 7.512, 8.532], [-3.098, 5.54, 8.557], [-0.009, 2.513, 8.56], [-0.006, 0.614, 8.566], [-0.021, 7.465, 8.534], [-0.006, 5.56, 8.581], [3.096, 4.958, 10.079], [3.088, 3.088, 10.15], [-3.086, 3.111, 10.382], [-3.067, 5.012, 10.418], [-0.005, 9.987, 10.392], [-0.045, 3.087, 10.409], [-0.005, 8.097, 10.307], [-0.001, 5.006, 10.448], [1.666, 5.606, 11.106], [1.59, 2.551, 11.153], [1.523, 7.467, 11.167], [4.535, 5.465, 11.191], [-4.644, 5.644, 11.246], [-1.578, 2.41, 11.298], [-1.535, 5.61, 11.374], [-1.642, 7.605, 11.605], [2.336, 3.269, 12.688], [2.948, 5.208, 12.805], [-4.367, 5.39, 13.282], [0.964, 8.148, 13.554], [-1.51, 2.293, 14.07], [-1.63, 5.233, 14.314], [-1.548, 8.264, 14.27], [1.082, 5.784, 14.537], [1.381, 2.868, 14.448], [0.061, 4.332, 16.325], [-2.81, 6.918, 16.123], [3.47, 5.308, 16.121], [0.31, 7.815, 16.268], [-3.086, 3.386, 15.935], [0.076, 0.862, 16.022], [1.38, 5.921, 17.968], [-1.731, 8.476, 17.979], [-1.745, 5.196, 18.059], [1.423, 2.649, 18.024], [-1.507, 2.156, 17.851], [-4.575, 4.648, 17.932], [0.333, 4.514, 19.835], [-2.781, 7.03, 19.84], [3.382, 5.328, 19.814], [0.276, 7.816, 19.813], [-3.059, 3.334, 19.786], [0.039, 0.864, 19.785], [1.401, 6.06, 21.667], [-1.693, 8.513, 21.665], [-1.722, 5.121, 21.608], [1.379, 2.638, 21.605], [-1.488, 2.135, 21.634], [-4.622, 4.62, 21.644], [0.315, 4.536, 23.393], [-2.832, 6.913, 23.378], [3.41, 5.329, 23.476], [0.262, 7.841, 23.521], [-3.052, 3.323, 23.514], [0.074, 0.83, 23.582]]}}], "notes_on_the_results": {"known_limit": "This design's search didn't favour stoichiometric faces.", "notes": ["in cell 1 one or more of the contact's atoms have at least four N neighbours, as in their nitride, which the mixed layer's thickness can miss; the barrier is that of this reacted interface", "the chemical potentials given are in the middle of the range that the two crystals allow; the search could add or remove atoms at those, as if from a reservoir, and the interface energy includes what that gained; had the two crystals been their only source, with pure elements left over, the same cells would give about 2.4 J/m², or less if those elements reacted in turn"]}, "run_times": ["structure search with the learned potential PET-MAD (197 atoms): 886 s on 16 vCPUs (AMD EPYC).", "r²SCAN relaxation in our DFT code (197 atoms): 340 s on 16 vCPUs (AMD EPYC).", "r²SCAN single point in our DFT code (197 atoms): 1,420 s on 16 vCPUs (AMD EPYC)."]}